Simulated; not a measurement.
{"material": "amorphous In₄₀Zn₂₉Ga₁₆Mg₁₅ oxide", "family": "amorphous oxide semiconductors", "design": {"base": "In", "second": "Mg", "second_percent": 15, "third": "Zn", "third_percent": 29, "fourth": "Ga", "fourth_percent": 16}, "nominal_atomic_percent": {"Ga": 7.02, "In": 17.54, "Mg": 6.58, "O": 56.14, "Zn": 12.72}, "method": "One cell of this glass, which learned potentials quenched from the melt and DFT then relaxed. One cell's values scatter about the glass's. Springs kept the hot anions from pairing. So fast a quench leaves more disorder than a real glass has, and the composition may really crystallise or unmix. VASP then calculated the cells in r²SCAN+rVV10 at one k-point, without spin. A cell counts as relaxed if no force is over 0.15 eV/Å. A learned potential proposes how the ions follow a strain or a field, and directions in which it slides are pinned. That can leave one cell's modulus a fifth too high. The moduli are Voigt's averages, an upper bound. Neighbours are counted within 1.32 times the cation's usual distance to its three nearest anions, and their means are over the cations. The mean bond length averages each kind of bond's median. The formation energy is from the elements' crystals and molecules, whose runs had their own cutoff and k-meshes, with no correction. The electrons' responses are plain r²SCAN's. ε∞ is from our DFT code, by perturbation theory on a 3×3×3 mesh, with the cells as VASP had relaxed them. The ions' part of κ is VASP's, with Born charges from a finite field at one k-point. The spectrum is VASP's, of independent electrons on a 3×3×3 mesh, with the empty bands raised by HSE06's shift. Tauc's line is fitted where α is 30,000 to 200,000 per cm, and no gap is given where it ends well below the cells' lowest transitions. The index is at 633 nm, from our DFT code's ε∞, with that spectrum's dispersion.", "check_against_measurements": {"summary": "Against measurements on dense films and bulk glasses of oxides and oxynitrides, this method's mean error, and its root-mean-square error in a change, were: density 1% low and 5% (45 cases); Young's modulus 18% low and 21% (29 cases); index 1% high and 3% (34 cases); dielectric constant κ 3% low and 37% (76 cases); Tauc gap 13% low and 23% (31 cases, and 1 with no value). Over amorphous materials of all sorts, they were 1% high and 2% for 50 bond lengths, and 1% high and 13% for 53 coordination numbers. No formation energy or thermal conductivity was compared. Those cases had ε∞ from VASP's finite field at one k-point, so the index and κ with our DFT code's ε∞ haven't been compared with measurements.", "properties": {"density": {"bar": "met", "least_change_taken_as_resolved": "12%"}, "Young's modulus": {"bar": "missed, with an error in a change of 21% (23% among films), against a bar of 11% and 64% for predicting no change", "least_change_taken_as_resolved": "26%"}, "refractive index": {"bar": "missed, with an error in a change of 4.1% among films, against a bar of 3.5% and 19% for predicting no change", "least_change_taken_as_resolved": "7%"}, "dielectric constant κ": {"bar": "missed, with an error in a change of 37% (45% among films), against a bar of 15% and 90% for predicting no change", "least_change_taken_as_resolved": "57%"}, "mean bond length": {"bar": "missed, with an error in a change of 2.7% among films, against a bar of 2% and 22% for predicting no change", "least_change_taken_as_resolved": "4%"}, "mean coordination number": {"bar": "missed, with an error in a change of 13% (15% among films), against a bar of 10% and 69% for predicting no change", "least_change_taken_as_resolved": "17%"}}}, "atoms_in_the_cell": {"Ga": 6, "In": 18, "Mg": 7, "O": 56, "Zn": 13}, "density_g_per_cm3": 5.935, "youngs_modulus_gpa": 101.347, "mean_coordination": 4.932, "mean_bond_length_angstrom": 2.065, "formation_energy_ev_per_atom": -1.893, "static_dielectric_constant": 15.525, "refractive_index": 2.122, "bulk_modulus_gpa": 90.43, "shear_modulus_gpa": 38.587, "electronic_dielectric_constant": 4.232, "hse06_gap_between_levels_at_gamma_ev": 2.305, "failures": [], "structure_from_the_learned_potential": {"cubic_cell_side_angstrom": 10.758, "positions_angstrom": {"Ga": [[1.199, 2.258, 9.89], [6.201, 8.407, 9.413], [7.231, 2.906, 1.286], [10.671, 6.966, 8.692], [3.249, 4.075, 5.514], [1.154, 7.691, 2.842]], "In": [[9.436, 7.277, 5.338], [5.729, 2.417, 4.282], [9.17, 0.266, 10.168], [0.896, 10.255, 7.585], [5.968, 5.434, 10.537], [4.017, 8.184, 1.566], [0.295, 4.652, 3.64], [6.903, 6.134, 3.181], [9.356, 6.15, 0.931], [5.365, 6.793, 6.197], [8.87, 3.622, 9.649], [4.009, 5.024, 2.525], [4.12, 2.698, 0.001], [6.771, 9.538, 4.364], [2.858, 4.763, 8.342], [1.952, 7.341, 6.008], [3.176, 10.552, 10.039], [8.326, 4.032, 5.686]], "Mg": [[7.918, 5.829, 8.215], [5.86, 3.581, 7.511], [3.321, 10.109, 4.467], [3.245, 1.737, 7.276], [1.594, 5.269, 0.409], [5.383, 0.288, 2.081], [0.789, 1.762, 4.973]], "O": [[2.099, 0.497, 5.936], [2.591, 9.138, 8.436], [7.566, 1.727, 10.577], [4.127, 5.898, 9.512], [0.66, 6.67, 4.386], [8.189, 4.389, 0.815], [5.552, 8.211, 7.698], [7.12, 6.911, 9.713], [7.218, 2.297, 6.177], [1.341, 4.04, 9.551], [7.425, 9.852, 9.393], [5.293, 6.443, 1.642], [5.318, 0.292, 4.927], [3.642, 8.462, 5.654], [2.578, 6.753, 2.124], [9.658, 0.288, 7.937], [9.804, 0.79, 4.707], [4.612, 8.722, 10.357], [1.003, 6.084, 7.412], [7.546, 2.415, 3.026], [9.246, 4.154, 7.584], [5.604, 3.741, 0.986], [10.425, 8.839, 9.171], [10.178, 2.106, 10.13], [4.187, 3.097, 8.693], [9.029, 7.282, 7.368], [5.548, 4.657, 3.912], [7.904, 7.278, 1.807], [2.47, 4.214, 3.888], [4.44, 1.896, 2.74], [9.03, 8.846, 4.103], [10.555, 7.868, 1.61], [4.531, 9.531, 2.941], [7.579, 10.055, 6.323], [4.552, 2.897, 6.01], [9.834, 10.627, 1.4], [7.273, 10.398, 2.535], [0.16, 5.001, 1.693], [2.189, 9.503, 0.816], [2.291, 1.526, 0.437], [1.925, 1.021, 8.685], [10.453, 3.493, 5.201], [3.539, 5.72, 6.377], [6.487, 7.531, 4.658], [1.51, 9.382, 3.524], [0.35, 8.744, 6.198], [2.028, 3.387, 6.769], [4.803, 0.436, 8.049], [9.599, 5.781, 9.655], [1.115, 1.575, 3.084], [1.419, 6.878, 10.004], [4.879, 0.707, 0.174], [2.912, 4.015, 1.136], [6.929, 4.183, 9.07], [6.709, 5.234, 6.635], [8.757, 5.528, 4.273]], "Zn": [[6.213, 0.656, 9.569], [0.703, 8.568, 0.029], [2.606, 2.43, 2.402], [10.69, 9.836, 4.588], [8.811, 0.879, 2.972], [4.141, 9.464, 7.262], [3.181, 7.549, 9.424], [8.755, 0.917, 6.308], [8.641, 9.201, 7.81], [6.115, 0.519, 6.667], [8.808, 8.973, 2.115], [1.096, 0.029, 1.948], [0.296, 4.206, 7.053]]}}, "structure_relaxed_by_dft": {"cubic_cell_side_angstrom": 10.718, "positions_angstrom": {"Ga": [[1.193, 2.245, 9.873], [6.195, 8.379, 9.362], [7.194, 2.918, 1.34], [10.626, 6.921, 8.633], [3.229, 4.05, 5.482], [1.142, 7.662, 2.822]], "In": [[9.351, 7.257, 5.28], [5.705, 2.382, 4.302], [9.142, 0.273, 10.14], [0.896, 10.21, 7.553], [5.966, 5.41, 10.513], [3.996, 8.15, 1.551], [0.26, 4.621, 3.602], [6.881, 6.095, 3.141], [9.294, 6.183, 0.903], [5.355, 6.747, 6.14], [8.831, 3.612, 9.639], [3.988, 4.991, 2.505], [4.091, 2.695, 10.711], [6.749, 9.507, 4.347], [2.839, 4.753, 8.302], [1.935, 7.305, 5.965], [3.203, 10.504, 9.971], [8.29, 3.998, 5.641]], "Mg": [[7.892, 5.787, 8.169], [5.836, 3.558, 7.486], [3.333, 10.071, 4.44], [3.232, 1.724, 7.247], [1.569, 5.254, 0.403], [5.362, 0.287, 2.06], [0.804, 1.771, 4.977]], "O": [[2.111, 0.481, 5.908], [2.589, 9.087, 8.365], [7.546, 1.74, 10.586], [4.125, 5.866, 9.481], [0.632, 6.639, 4.36], [8.091, 4.442, 0.84], [5.54, 8.169, 7.647], [7.126, 6.885, 9.676], [7.172, 2.27, 6.176], [1.33, 4.024, 9.51], [7.416, 9.834, 9.369], [5.274, 6.419, 1.634], [5.273, 0.258, 4.956], [3.642, 8.392, 5.583], [2.563, 6.713, 2.103], [9.642, 0.311, 7.935], [9.789, 0.8, 4.73], [4.608, 8.701, 10.31], [1.009, 6.035, 7.365], [7.549, 2.468, 3.096], [9.189, 4.105, 7.558], [5.552, 3.724, 1.022], [10.38, 8.8, 9.121], [10.135, 2.11, 10.149], [4.161, 3.077, 8.652], [8.998, 7.227, 7.32], [5.504, 4.65, 3.925], [7.851, 7.309, 1.802], [2.44, 4.197, 3.858], [4.413, 1.871, 2.764], [9.002, 8.853, 4.073], [10.505, 7.86, 1.589], [4.551, 9.483, 2.927], [7.568, 10.009, 6.312], [4.531, 2.871, 6.001], [9.811, 10.611, 1.4], [7.25, 10.437, 2.545], [0.119, 4.995, 1.661], [2.208, 9.46, 0.791], [2.279, 1.485, 0.458], [1.914, 1.009, 8.655], [10.4, 3.476, 5.177], [3.526, 5.692, 6.354], [6.547, 7.489, 4.654], [1.529, 9.358, 3.496], [0.343, 8.708, 6.174], [2.007, 3.339, 6.732], [4.764, 0.418, 8.053], [9.561, 5.736, 9.611], [1.06, 1.6, 3.073], [1.416, 6.848, 9.949], [4.868, 0.722, 0.182], [2.873, 3.992, 1.12], [6.889, 4.154, 9.044], [6.694, 5.192, 6.601], [8.723, 5.49, 4.217]], "Zn": [[6.209, 0.679, 9.548], [0.714, 8.539, 0.014], [2.585, 2.423, 2.412], [10.678, 9.816, 4.564], [8.826, 0.914, 2.991], [4.132, 9.419, 7.182], [3.183, 7.519, 9.371], [8.73, 0.928, 6.318], [8.631, 9.152, 7.781], [6.102, 0.492, 6.687], [8.769, 8.99, 2.096], [1.11, 0.052, 1.917], [0.278, 4.163, 7.031]]}}, "run_times": ["r²SCAN response to a field in our DFT code, 4 runs (96 to 100 atoms): 27 to 28 s each on one H100."]}